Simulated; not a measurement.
{"formula": "Ag5Hg4P8Cl5", "space_group": "C2/m", "property": "effective masses", "method": {"name": "r²SCAN without spin–orbit coupling or phonons, as the bare bands' conductivity masses, averaged over each edge's carriers at 300 K", "program": "The DFT code and BoltzTraP2 26.3.1", "known_error": "In our tests against HSE06 with spin–orbit coupling, r²SCAN's mean masses were 8% off for the electrons of 12 semiconductors and 13% off for the holes of nine, which were mostly too light."}, "notes": ["A carrier's mass is the harmonic mean over directions.", "The distance to the next band is the least at one k-point, among the states within 0.1 eV of the edge.", "Coordinates of k are in the reciprocal axes of the conventional cell.", "The remaining notes are on the crystal's structure and ground state.", "r²SCAN puts Cu's and Ag's filled d levels too high, so such a compound's gap is typically 0.6 to 1.1 eV too narrow, and can close."], "values": {"electron_mass_mₑ": 0.42, "electron_masses_by_direction_mₑ": {"along b": 0.25, "at 6° from the normal to the bc plane": 0.38, "at 6° from c": 1.7}, "electron_density_of_states_mass_mₑ": 0.88, "effective_density_of_conduction_states_at_300_K_per_cm3": 2.1e+19, "conduction_bottom_at": "near k = (0.71, 0, −0.35)", "distance_to_the_next_conduction_band_eV": 0.31, "hole_mass_mₑ": 1.7, "hole_masses_by_direction_mₑ": {"along a": 1.1, "along b": 1.7, "normal to the ab plane": 3.1}, "hole_density_of_states_mass_mₑ": 4.3, "effective_density_of_valence_states_at_300_K_per_cm3": 2.3e+20, "valence_top_at": "zone-boundary point k = (0.5, 0.5, 0)", "distance_to_the_next_valence_band_eV": 0.01}, "structure": {"cell": {"a": 14.527, "b": 11.011, "c": 6.302, "beta": 104.12}, "sites": [["Ag", "2a", 0, 0, 0], ["Ag", "4g", 0, 0.3553, 0], ["Ag", "4i", 0.2938, 0, 0.0547], ["Hg", "8j", 0.1542, 0.1716, 0.5321], ["P", "4i", 0.2595, 0, 0.6583], ["P", "4i", 0.3577, 0, 0.445], ["P", "8j", 0.0526, 0.3477, 0.4006], ["Cl", "2c", 0, 0, 0.5], ["Cl", "8j", 0.1395, 0.1656, 0.0239]], "relaxed_in": "r²SCAN", "starting_structure": "a calculated one from the Materials Project"}, "ground_state": {"method": "r²SCAN", "program": "dft", "energy_above_hull_meV_per_atom": 0, "magnetic_order": "none"}, "run_times": {"this_property": ["r²SCAN single point with band energies, 6 runs (22 atoms, 24 k-points): from 17 s (bands at 37 k-points) to 53 s (bands at 320 k-points) on 16 vCPUs (AMD EPYC), summing to 3.9 min.", "r²SCAN single point with band energies (22 atoms, 24 k-points, bands at 1 k-point): 20 s on 4 vCPUs (AMD EPYC).", "BoltzTraP2, band interpolation and Boltzmann transport (22 atoms, 6 bands, 778 irreducible k-points): 35 s on 4 vCPUs (Intel Xeon).", "Together these used 66 vCPU-minutes."]}}